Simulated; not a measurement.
{"formula": "NaAlH3", "space_group": "Imm2", "property": "effective masses", "method": {"name": "r²SCAN without spin–orbit coupling or phonons, as the bare bands' conductivity masses, averaged over each edge's carriers at 300 K", "program": "The DFT code and BoltzTraP2 26.3.1", "known_error": "In our tests against HSE06 with spin–orbit coupling, r²SCAN's mean masses were 8% off for the electrons of 12 semiconductors and 13% off for the holes of nine, which were mostly too light."}, "notes": ["A carrier's mass is the harmonic mean over directions.", "The distance to the next band is the least at one k-point, among the states within 0.1 eV of the edge.", "Values are capped at 50 mₑ. A heavier mass is only rough, and the interpolation's noise can make it far too light.", "Coordinates of k are in the reciprocal axes of the conventional cell.", "The remaining notes are on the crystal's structure and ground state.", "The gap in r²SCAN is typically 20 to 30% too narrow, by our tests."], "values": {"electron_mass_mₑ": 0.58, "electron_masses_by_direction_mₑ": {"along b": 0.44, "along a": 0.61, "along c": 0.78}, "electron_density_of_states_mass_mₑ": 1.3, "effective_density_of_conduction_states_at_300_K_per_cm3": 3.6e+19, "conduction_bottom_at": "zone-boundary point k = (0, 0.5, 0.5)", "distance_to_the_next_conduction_band_eV": 0.76, "hole_mass_mₑ": 0.98, "hole_masses_by_direction_mₑ": {"along a": 0.39, "along c": 2.1, "along b": "over 50"}, "hole_density_of_states_mass_mₑ": 4.0, "effective_density_of_valence_states_at_300_K_per_cm3": 2e+20, "valence_top_at": "zone-boundary point k = (0.5, 0, 0.5)", "distance_to_the_next_valence_band_eV": 2.44}, "structure": {"cell": {"a": 6.821, "b": 9.275, "c": 4.544}, "sites": [["Na", "4d", 0, 0.1847, 0], ["Al", "4c", 0.308, 0, 0.4277], ["H", "4c", 0.2077, 0, 0.1006], ["H", "8e", 0.2145, 0.1468, 0.5754]], "relaxed_in": "r²SCAN", "starting_structure": "a calculated one from the Alexandria database"}, "ground_state": {"method": "r²SCAN", "program": "dft", "energy_above_hull_meV_per_atom": 55, "magnetic_order": "none"}, "notes_on_the_results": {"notes": ["Holes, whose edge lies at the zone-boundary point k = (0.5, 0, 0.5): 0.39 mₑ along a, 2.10 along c and 300 along b, with a harmonic mean of 0.98. Their density-of-states mass, with all bands and valleys, is 4.01 mₑ. At the edge's own wavevector, the next band lies 2.86 eV lower. Among the states within 0.1 eV of the edge, that vertical distance falls to about 2.44 eV."]}, "run_times": {"this_property": ["r²SCAN single point with band energies (10 atoms, 72 k-points, bands at 71 k-points): 10 s on 4 vCPUs (Intel Xeon).", "r²SCAN single point with band energies, 5 runs (10 atoms, 72 k-points): from 4 s (bands at 292 k-points) to 9 s (bands at 320 k-points) on 16 vCPUs, summing to 30 s.", "BoltzTraP2, band interpolation and Boltzmann transport (10 atoms, 2 bands, 747 irreducible k-points): 28 s on 4 vCPUs (AMD EPYC).", "Together these used 11 vCPU-minutes."]}}